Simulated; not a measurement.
{"formula": "YCu2O4", "space_group": "C2/c", "property": "band gap and magnetic moments under pressure", "method": {"name": "r²SCAN, from cells of slightly less and more volume with the shape and atoms relaxed, at 0 K", "program": "dft", "known_error": "In our tests of r²SCAN on nine mostly stiff crystals without moments, the gap's dE/d ln V was on average 1.0 eV from the measured one and its dE/dP 7 meV per GPa, though a soft crystal's error per GPa can be many times that, and those tests say nothing of a magnet's slopes."}, "notes": ["The remaining notes are on the crystal's structure and ground state.", "r²SCAN can choose the wrong magnetic order, or give one to a crystal that really has none."], "caution": "Some of these results are doubtful; see the notes after them.", "structure": {"cell": {"a": 7.847, "b": 9.557, "c": 5.601, "beta": 133.7}, "sites": [["Y", "4e", 0, 0.3752, 0.25], ["Cu", "4a", 0, 0, 0], ["Cu", "4c", 0.25, 0.25, 0], ["O", "8f", 0.1536, 0.1785, 0.1951], ["O", "8f", 0.2104, 0.4251, 0.0997]], "relaxed_in": "r²SCAN", "starting_structure": "a calculated one from the Materials Project"}, "values": {"gap_slope_with_pressure_meV_per_GPa": -4.6, "gap_slope_with_log_volume_eV": 0.79, "least_direct_gap_slope_with_log_volume_eV": 0.65, "log_moment_slope_with_log_volume": 0.18, "hydrostatic_bulk_modulus_GPa": 170}, "ground_state": {"method": "r²SCAN", "program": "dft", "energy_above_hull_meV_per_atom": 0, "band_gap_eV": 0.39, "magnetic_order": "antiferromagnetic"}, "notes_on_the_results": {"notes": ["With 1% less and more volume (steps of 0.01 in ln V), and the shape and atoms relaxed, in the same magnetic order, the pressure changes by +1.74 and −1.67 GPa, which is a bulk modulus of 170 GPa. Each 1% of volume changes a by 0.41%, b by 0.18% and c by 0.38%, and the angles too.", "The r²SCAN gap changes by −8 meV when squeezed and by +8 meV when stretched, so dE/d ln V is 0.79 eV and dE/dP is −4.6 meV per GPa.", "The least direct gap changes by −7 meV when squeezed and by +6 meV when stretched, so its dE/d ln V is 0.65 eV and its dE/dP is −3.8 meV per GPa.", "The integral of the spin density's size, which is 0.15 μB per atom, changes by −0.18% when squeezed and by +0.18% when stretched, so d ln m/d ln V is 0.18.", "A slope of under 1 eV in the volume is within the method's error, so even its sign is unsure.", "The remaining notes are on the crystal's structure and ground state.", "Without a U, the gap in r²SCAN of a compound with moments on an open d shell can be several times too narrow."]}, "run_times": {"this_property": ["r²SCAN relaxation in a fixed cell, 7 runs (14 atoms, 245 k-points, spin-polarised): from 27 s (1 step) to 3.6 min (5 steps) on 16 vCPUs, summing to 13 min.", "r²SCAN single point with band energies, 3 runs (14 atoms, 245 k-points, spin-polarised): from 25 s to 66 s (both of those: bands at 124 k-points) on 16 vCPUs, summing to 2.1 min.", "Together these used 3.9 vCPU-hours."]}}